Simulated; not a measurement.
{"formula": "PbPa2O6", "space_group": "P-3m1", "property": "lattice thermal conductivity", "of": {"temperature_K": 600}, "method": {"name": "the phonons' Boltzmann equation with three-phonon, four-phonon and isotope scattering, and wave-like tunnelling between branches, on forces from r²SCAN", "program": "The DFT code, phono3py 4.13 and FourPhonon 1.3, with our own scripts for the force constants", "known_error": "In our tests near 300 K, some in PBEsol, crystals that were too anharmonic for this method or had imaginary modes came out at 0.3 to 4 times the measured value."}, "notes": ["The crystal is taken as perfectly ordered, and any mixing of its elements on one kind of site, as in a solid solution, would usually lower the conductivity, and greatly if their masses differ widely.", "Pa is taken as one isotope, and the defects that radioactive decay leaves in a real crystal, which lower its conductivity, are left out.", "Wavevectors q are in the reciprocal axes of the conventional cell.", "The vibrations are calculated without spin–orbit coupling, which can shift them with such heavy atoms.", "The remaining notes are on the crystal's structure and ground state.", "Few compounds of Pa have been made, so a missing competing phase is likelier than usual.", "Where empty 5f levels set the gap, that in r²SCAN can be far narrower than a hybrid functional's, and we haven't tested it against measurement.", "With spin–orbit coupling a gap in r²SCAN is usually too narrow, so it needn't be nearer the real one than the gap without."], "caution": "Some of these results are doubtful; see the notes after them.", "values": {"conductivity_W_per_m_K": null}, "structure": {"cell": {"a": 3.921, "c": 9.657}, "sites": [["Pb", "1a", 0, 0, 0], ["Pa", "2d", "1/3", "2/3", 0.3384], ["O", "2c", 0, 0, 0.2936], ["O", "2d", "1/3", "2/3", 0.127], ["O", "2d", "1/3", "2/3", 0.5751]], "relaxed_in": "r²SCAN", "starting_structure": "a guess, made by putting other elements into another crystal's structure, and relaxing or resizing it with learned potentials"}, "ground_state": {"method": "r²SCAN", "program": "dft", "energy_above_hull_meV_per_atom": 0, "magnetic_order": "none"}, "notes_on_the_results": {"notes": ["The conductivity isn't settled, since at 600 K the calculated widths of its phonons are on average 10.8% of their frequencies, and we trust this perturbation theory only up to 8%. The fitted force constants give no imaginary phonon.", "The solution itself came to 1.88 W/(m K), as a mean over directions. That and the figures below may be far off, and count as no values. In our tests, crystals that were too anharmonic mostly came out at 0.4 to 0.9 times their measured conductivities, but CuI at 4 times. The force constants were fitted to the forces in 100 randomly displaced supercells, with Born charges found by perturbation theory with r²SCAN.", "By direction, the solution came to 2.03 W/(m K) in the plane of a and b, and 1.57 along c.", "The heat capacity is 2.75 MJ/(m³ K). In displacements as large as classical thermal motion's, the cubic forces are 19% of the harmonic ones. The strongest bonds set that figure, which says little of a loosely held atom. Over all the modes, most of which carry little heat, the phonons' widths are on average 10.8% of their frequencies. Four-phonon collisions make 20% of the scattering of those that carry the heat.", "Half of the heat is carried by phonons below 81 cm⁻¹, and nine tenths below 434, in a spectrum that reaches 680. Half is carried by free paths of over 1.7 nm, in modes that hold 3.9% of the heat capacity. Half is carried by phonons that are faster than 2.2 km/s, and half by those that live longer than 0.97 ps. These medians follow whichever modes still carry the heat, so more scattering can raise them.", "By frequency, in steps of 50 cm⁻¹ from zero, the shares of the heat are 40, 16, 11, 4, 5, 4, 4, 3, 5 and 4%, with 4% above 500. By branch, counted from the lowest at each wavevector, the first 6 carry 19, 15, 12, 5, 4 and 3%, and the other 21 together 43%.", "These are the 8 modes with the largest shares of the heat on this mesh of 1,125 wavevectors, each with its number of equivalent wavevectors, its frequency, speed and lifetime, and their joint share: branch 1 at q = (1/15, 0, 0), ×6, 15 cm⁻¹, 2.4 km/s, 38 ps, 5.7%; branch 3 at q = (1/15, 0, 0), ×6, 31 cm⁻¹, 4.4 km/s, 7.6 ps, 3.8%; branch 2 at q = (1/15, 0, 0), ×6, 18 cm⁻¹, 2.8 km/s, 15 ps, 3.2%; branch 1 at q = (1/15, 0, 1/5), ×6, 20 cm⁻¹, 2.2 km/s, 18 ps, 2.1%; branch 2 at q = (0, 1/15, 1/5), ×6, 27 cm⁻¹, 2.7 km/s, 12 ps, 2.1%; branch 3 at q = (0, 0, 1/5), ×2, 32 cm⁻¹, 4.5 km/s, 8.7 ps, 1.8%; branch 1 at q = (0, 1/15, 1/5), ×6, 20 cm⁻¹, 2.1 km/s, 14 ps, 1.5%; branch 2 at q = (1/15, 1/15, 1/5), ×12, 32 cm⁻¹, 2.4 km/s, 6.7 ps, 1.5%. The modes nearest Γ also stand for the longer waves that the mesh misses, so their shares, and those of the lowest frequencies, depend on the mesh. The four-phonon rates are sampled at random, so the lifetime and share of a mode that is scattered mostly that way can be far off.", "It would be 18% higher without four-phonon scattering, the same with one isotope of each element, and the same by relaxation times. Tunnelling between modes gives 40% of it, or 0.75 W/(m K), which is left out of the shares of the heat above. Our own correction for the longest sound waves, which phono3py's mesh samples poorly, gives 6% of the conductivity. In grains of 100 nm, whose walls scatter every phonon, it is 1.75 W/(m K), or 93% as much. That includes 0.75 W/(m K) of tunnelling, which was calculated again with the walls' scattering added to the modes' widths. Of the heat in those grains, tunnelling aside, half is carried below 102 cm⁻¹ and nine tenths below 442, and the lowest three branches carry 39%. With tunnelling, the conductivity within such a grain is 1.90 W/(m K) along a, 1.90 along b and 1.45 along c. Tunnelling isn't calculated again for the mean values without four-phonon scattering and with one isotope of each element, but is held at 0.75 W/(m K).", "By the fitted force constants, the lowest optical mode at Γ is 52 cm⁻¹, moving the atoms mostly perpendicular to c, with 72% of its kinetic energy on Pb and 25% on Pa; and the lowest mode of the waves that double the cell, at A, is 41 cm⁻¹, moving the atoms mostly perpendicular to c, with 89% of its kinetic energy on Pa and 11% on O. A mode can be low because its atoms are heavy, so these shares needn't show which atom is held most loosely.", "At 600 K its phonons are strongly damped. Heat then also shifts their frequencies, which is left out, and can change the value by a third or more.", "A separate calculation of its harmonic spectrum, by frozen waves, found no imaginary mode at its own wavevectors."]}, "run_times": {"this_property": ["Drawing of randomly displaced supercells: 1 s on 4 vCPUs (AMD EPYC).", "r²SCAN single point, 102 runs: from 17 s (27 atoms, 2×2×2 k-mesh) to 91 s (45 atoms, 8 k-points) on 4 vCPUs (Intel Xeon), summing to 68 min.", "r²SCAN single point, 2 runs (45 atoms, 10 k-points): 11 to 17 s each on 16 vCPUs (Intel Xeon).", "r²SCAN DFPT permittivity and Born charges with their ground state (9 atoms, 144 k-points): 56 s on 16 vCPUs (Intel Xeon).", "phono3py and FourPhonon, phonon Boltzmann transport with three-phonon scattering and randomly sampled four-phonon processes, after a fit of force constants to given forces (9 atoms, 1,125 three-phonon q-points): 3.9 min on 16 vCPUs (AMD EPYC).", "Together these used 5.9 vCPU-hours."]}}